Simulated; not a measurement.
{"material": "amorphous Ge₁₅S₆₈Te₁₇", "family": "selector and phase-change alloys", "design": {"base": "S", "second": "Te", "second_percent": 17, "third": "Ge", "third_percent": 15, "fourth": null, "fourth_percent": 0}, "nominal_atomic_percent": {"Ge": 15.0, "S": 68.0, "Te": 17.0}, "method": "One cell of this glass, which learned potentials quenched from the melt and DFT then relaxed. One cell's values scatter about the glass's. The melts were cooled under a load, which was chosen to bring six trial glasses near their measured densities. So fast a quench leaves more disorder than a real glass has, and the composition may really crystallise or unmix. VASP then calculated the cells in r²SCAN+rVV10 at one k-point, without spin. A cell counts as relaxed if no force is over 0.15 eV/Å. A learned potential proposes how the ions follow a strain or a field, and directions in which it slides are pinned. That can leave one cell's modulus a fifth too high. The moduli are Voigt's averages, an upper bound. Neighbours are counted within 0.4 Å of the sum of their covalent radii but not across four-membered rings, and their means are over the atoms. The mean bond length averages each kind of bond's median. The formation energy is from the elements' crystals and molecules, whose runs had their own cutoff and k-meshes, with no correction. The electrons' responses are plain r²SCAN's. The spectrum is of independent electrons on a finer mesh, with the empty bands raised by HSE06's shift. Tauc's line is fitted where α is 100,000 to 400,000 per cm. The index is at 1550 nm, from that spectrum alone. The index leaves out the defects' absorption, below the Tauc gap or under 0.25 eV in r²SCAN. A nearly gapless cell's index can be a fifth from the others'.", "check_against_measurements": {"summary": "Against measurements on chalcogenide films and glasses, this method's mean error, and its root-mean-square error in a change, were: density 3% low and 4% (32 cases, and 1 with no value); Young's modulus 14% low and 20% (32 cases); index 7% high and 11% (18 cases); dielectric constant κ 4% high and 24% (8 cases, and 2 with no value); Tauc gap 22% low and 29% (27 cases). Over amorphous materials of all sorts, they were 1% high and 2% for 50 bond lengths, and 1% high and 13% for 53 coordination numbers. Between like materials the Tauc gap did no better than predicting no change. There were too few cases to judge dielectric constant κ. No formation energy or thermal conductivity was compared.", "properties": {"density": {"bar": "met", "least_change_taken_as_resolved": "10%"}, "Young's modulus": {"bar": "missed, with an error in a change of 20%, against a bar of 13% and 44% for predicting no change", "least_change_taken_as_resolved": "22%"}, "refractive index": {"bar": "missed, with an error in a change of 11%, against a bar of 3.5% and 22% for predicting no change", "least_change_taken_as_resolved": "13%"}, "mean bond length": {"bar": "missed, with an error in a change of 2.7% among films, against a bar of 2% and 22% for predicting no change", "least_change_taken_as_resolved": "4%"}, "mean coordination number": {"bar": "missed, with an error in a change of 13% (15% among films), against a bar of 10% and 69% for predicting no change", "least_change_taken_as_resolved": "17%"}}, "failed": {"Tauc gap, between like materials": "an error in a change of 29%, against a bar of 9% and 24% for predicting no change"}}, "atoms_in_the_cell": {"Ge": 15, "S": 68, "Te": 17}, "density_g_per_cm3": 3.135, "youngs_modulus_gpa": 13.349, "mean_coordination": 2.3, "mean_bond_length_angstrom": 2.265, "formation_energy_ev_per_atom": -0.069, "bulk_modulus_gpa": 11.102, "shear_modulus_gpa": 5.136, "failures": [], "structure_from_the_learned_potential": {"cubic_cell_side_angstrom": 14.272, "positions_angstrom": {"Ge": [[1.991, 8.769, 10.682], [4.309, 0.022, 6.783], [3.036, 3.69, 12.703], [8.717, 11.172, 4.592], [4.327, 6.099, 10.484], [3.425, 11.192, 2.207], [5.929, 0.091, 9.802], [1.919, 13.337, 4.383], [9.799, 14.265, 3.028], [3.526, 11.866, 9.448], [13.058, 8.937, 4.635], [6.749, 7.576, 9.724], [10.242, 2.933, 4.893], [10.895, 9.111, 2.658], [13.747, 3.521, 12.865]], "S": [[12.021, 0.163, 2.579], [8.812, 6.724, 9.895], [6.274, 0.335, 5.702], [6.775, 5.402, 1.892], [9.506, 10.06, 6.358], [9.142, 4.979, 7.286], [8.889, 10.07, 2.641], [13.339, 8.526, 11.993], [1.12, 6.094, 14.039], [1.807, 12.823, 10.507], [9.846, 13.052, 4.886], [1.215, 3.294, 11.485], [3.893, 12.15, 7.274], [6.243, 5.415, 4.938], [5.325, 12.043, 1.317], [2.753, 0.845, 5.414], [5.499, 6.11, 8.568], [8.539, 13.583, 1.291], [3.496, 8.985, 1.761], [5.567, 7.583, 11.627], [9.824, 9.792, 11.371], [11.311, 11.412, 13.885], [13.032, 9.576, 6.8], [9.509, 10.917, 13.048], [3.094, 5.515, 14.033], [14.105, 9.256, 10.224], [4.619, 3.996, 11.159], [1.27, 3.646, 7.672], [6.168, 13.32, 4.123], [0.051, 4.526, 0.542], [12.358, 3.055, 4.122], [0.406, 0.428, 8.0], [3.362, 1.776, 13.805], [14.226, 12.797, 5.357], [0.815, 8.076, 4.212], [11.116, 8.044, 0.693], [3.043, 11.407, 4.37], [7.989, 6.159, 0.485], [5.15, 12.505, 10.817], [5.515, 10.57, 14.145], [4.15, 5.524, 5.032], [11.117, 3.822, 10.632], [9.578, 0.317, 14.122], [8.907, 2.023, 3.362], [12.629, 1.674, 13.431], [12.91, 5.503, 6.016], [0.767, 9.871, 7.121], [3.215, 3.173, 2.882], [6.781, 9.535, 8.644], [2.164, 6.58, 10.193], [4.415, 1.271, 8.623], [5.452, 8.91, 1.061], [6.494, 11.408, 4.835], [3.464, 5.207, 3.131], [6.515, 1.184, 11.644], [12.167, 4.888, 12.023], [1.865, 14.001, 2.225], [12.613, 10.483, 3.062], [6.741, 6.776, 3.526], [7.622, 13.799, 8.458], [10.203, 1.81, 6.83], [2.4, 9.205, 12.829], [9.344, 4.969, 5.245], [1.625, 12.176, 1.287], [13.59, 0.239, 6.274], [12.212, 2.17, 2.281], [11.305, 7.622, 4.258], [3.458, 9.636, 9.271]], "Te": [[10.529, 0.689, 10.77], [10.351, 5.78, 1.103], [8.476, 2.683, 11.224], [13.283, 3.4, 8.768], [4.871, 2.348, 1.315], [7.62, 8.587, 6.585], [9.603, 7.435, 12.035], [14.144, 12.572, 9.126], [8.171, 2.789, 7.688], [1.668, 7.671, 6.44], [14.063, 14.016, 13.196], [0.898, 4.692, 5.556], [8.794, 2.637, 14.081], [0.195, 9.882, 13.642], [8.86, 12.85, 10.336], [12.427, 12.377, 11.742], [12.917, 6.085, 8.326]]}}, "structure_relaxed_by_dft": {"cubic_cell_side_angstrom": 14.229, "positions_angstrom": {"Ge": [[2.07, 8.559, 10.665], [4.231, 14.226, 6.844], [3.018, 3.545, 12.695], [8.698, 11.207, 4.584], [4.36, 5.882, 10.353], [3.298, 11.346, 2.218], [6.038, 14.183, 9.749], [1.802, 13.398, 4.465], [9.645, 0.084, 2.949], [3.523, 11.771, 9.491], [13.101, 8.923, 4.601], [6.701, 7.473, 9.434], [10.186, 2.988, 4.824], [10.906, 9.154, 2.629], [13.604, 3.585, 12.871]], "S": [[11.842, 0.191, 2.417], [8.889, 7.0, 9.68], [6.163, 0.339, 5.709], [6.588, 5.507, 1.761], [9.562, 10.149, 6.35], [9.066, 5.024, 7.2], [8.893, 10.124, 2.626], [13.439, 8.399, 12.191], [1.192, 5.973, 14.038], [1.828, 12.69, 10.633], [9.693, 13.166, 4.862], [1.144, 3.314, 11.508], [3.791, 12.083, 7.297], [6.258, 5.586, 4.869], [5.178, 12.238, 1.329], [2.606, 0.903, 5.612], [5.57, 5.766, 8.464], [8.381, 13.64, 1.181], [3.435, 9.128, 1.785], [5.593, 7.459, 11.394], [9.923, 9.911, 11.491], [11.174, 11.297, 14.191], [13.029, 9.517, 6.782], [9.442, 11.007, 13.135], [3.121, 5.274, 14.123], [14.121, 9.137, 10.395], [4.628, 3.821, 11.156], [1.235, 3.58, 7.766], [6.098, 13.288, 4.115], [0.009, 4.487, 0.611], [12.316, 2.966, 4.077], [0.274, 0.341, 8.198], [3.417, 1.622, 13.764], [14.071, 12.806, 5.415], [0.912, 8.106, 4.184], [11.028, 7.983, 0.692], [2.965, 11.487, 4.413], [7.992, 6.134, 0.469], [5.247, 12.331, 10.772], [5.297, 10.813, 14.056], [4.159, 5.454, 4.981], [10.986, 4.099, 10.614], [9.518, 0.321, 13.995], [8.776, 2.134, 3.29], [12.414, 1.755, 13.274], [12.918, 5.418, 5.91], [0.794, 9.805, 7.176], [3.735, 2.86, 2.999], [6.473, 9.308, 8.146], [2.213, 6.415, 10.003], [4.474, 1.206, 8.702], [5.339, 9.112, 0.92], [6.45, 11.374, 4.795], [3.549, 4.945, 3.118], [6.716, 0.976, 11.588], [12.004, 5.01, 12.118], [1.798, 14.125, 2.323], [12.669, 10.479, 3.012], [6.573, 6.896, 3.363], [7.644, 13.593, 8.293], [10.079, 1.878, 6.757], [2.628, 8.723, 12.81], [9.345, 5.064, 5.167], [1.465, 12.334, 1.336], [13.422, 0.203, 6.473], [12.088, 2.204, 2.184], [11.287, 7.654, 4.234], [3.432, 9.549, 9.21]], "Te": [[10.554, 0.898, 10.323], [10.281, 5.807, 1.353], [8.567, 2.692, 11.14], [13.219, 3.466, 8.788], [5.114, 2.276, 1.114], [7.833, 8.479, 6.345], [9.388, 7.545, 11.935], [14.068, 12.429, 9.348], [7.993, 2.887, 7.477], [1.659, 7.626, 6.442], [13.999, 14.148, 13.337], [0.927, 4.504, 5.565], [8.882, 2.677, 13.947], [0.562, 9.531, 13.814], [9.142, 12.844, 10.053], [12.5, 12.227, 12.202], [12.885, 6.134, 8.183]]}}, "run_times": ["melt and quench on a learned NEP in LAMMPS, and an anneal on PET-MAD-S 1.6, 6 runs (100 atoms): 1,044 to 1,214 s each on 4 vCPUs (AMD EPYC).", "r²SCAN+rVV10 relaxation in VASP, 6 runs (100 atoms): 752 to 1,993 s each on 16 vCPUs (AMD EPYC, Intel Xeon).", "r²SCAN response to a field in VASP, 3 runs (100 atoms): 1,267 to 2,350 s each on 16 vCPUs (AMD EPYC, Intel Xeon).", "r²SCAN+rVV10 force constants in VASP, 3 runs (100 atoms): 550 to 746 s each on 16 vCPUs (AMD EPYC).", "r²SCAN+rVV10 elastic constants in VASP, 5 runs (100 atoms): 1,075 to 2,177 s each on 16 vCPUs (AMD EPYC).", "HSE06 levels in VASP, 4 runs (100 atoms): 177 to 268 s each on 16 vCPUs (AMD EPYC, Intel Xeon).", "r²SCAN optical spectrum in VASP, 4 runs (100 atoms): 528 to 980 s each on 16 vCPUs (AMD EPYC).", "r²SCAN response to a field in VASP, with no result: 156 s on 16 vCPUs (AMD EPYC)."]}